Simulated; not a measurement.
{"formula": "YGaSi", "space_group": "P6_3/mmc", "property": "optical response and colour of a metal", "method": {"name": "r²SCAN", "program": "dft", "known_error": "In our tests on 21 metals, its reflectance near 633 nm missed the measured one by 4 percentage points in the median, but by 19 to 28 in copper, TiN and AuAl₂, and in an earlier test by 38 in VN."}, "notes": ["The spectrum is that of independent particles, without local fields or spin–orbit coupling. The free electrons' damping isn't calculated, but taken as 0.1 eV. The transitions between bands are smeared by 0.1 eV, and their lifetimes, which would smooth peaks and dips, are left out.", "A reflectance is a flat surface's at normal incidence, and the colour is that of its mirror reflection in daylight. They and ε are means over polarisations. The film is free-standing and has that mean ε, and the sunlight is AM1.5G. The sphere is far smaller than the wavelength, and a value for a range is a mean over photon energy.", "The lowest plasmon is taken as the first energy at which ε₁ rises through zero with an ε₂ under 2, or under 5 if that zero is sharp. The strongest peak of energy loss can lie far higher. Over 8 eV ε₁ often grazes zero, so the plasmon can be many eV wide, and another zero could have counted. Its energy hasn't been tested against measurement."], "structure": {"cell": {"a": 4.094, "c": 16.197}, "sites": [["Y", "2a", 0, 0, 0], ["Y", "2b", 0, 0, 0.25], ["Ga", "4f", "1/3", "2/3", 0.1275], ["Si", "4f", "1/3", "2/3", 0.6228]], "relaxed_in": "r²SCAN", "starting_structure": "a calculated one from the Alexandria database"}, "values": {"unscreened_plasma_energy_of_free_electrons_eV": 2.87, "least_unscreened_plasma_energy_over_polarisations_eV": 2.45, "polarisation_of_plasmon_and_onset": "across c", "lowest_plasmon_eV": 15.09, "interband_onset_eV": null, "reflectance_percent": {"450 nm": 51, "550 nm": 59, "633 nm": 64, "650 nm": 63}, "permittivity_at_633_nm": {"ε1": -6.7, "ε2": 30}, "interband_ε2": {"0.5 eV": 74, "0.75 eV": 48, "1 eV": 36, "1.25 eV": 31, "1.5 eV": 29, "2 eV": 28, "3 eV": 13, "5 eV": 9.6}, "plasmonic_quality_−ε1/ε2_at_633_nm": 0.22, "colour_CIELAB": {"L*": 82, "a*": 3, "b*": 9, "C*": 9}, "sunlight_absorbed_by_an_opaque_piece_percent": 41, "daylight_through_a_10_nm_film_percent": 23, "width_of_hyperbolic_range_eV": 0.0, "absorption_of_a_small_sphere_in_water_um2_per_um3": {"400 to 700 nm": 16, "700 to 1350 nm": 4.3}, "mean_interband_ε2_from_800_to_2500_nm": 40}, "ground_state": {"method": "r²SCAN", "program": "dft", "energy_above_hull_meV_per_atom": 29, "magnetic_order": "none"}, "notes_on_the_results": {"notes": ["The free electrons' plasma energy is 2.87 eV (3.1 across c and 2.5 along c). The plasmon is given for light polarised across c, where the crystal conducts best. That polarisation's ε₁ first rises through zero at 2.50 eV, but with an ε₂ of 14 that is too damped to count as a plasmon. The lowest zero that is sharp, or has little loss, is the plasmon at 15.09 eV.", "Up to 8 eV, the mean ε₂ of the transitions between bands has a local peak of 16 at 4.0 eV. For light polarised across c, the ε₂ of the transitions between bands is already over 1 at 0.3 eV, the lowest energy that is looked at, so no onset is given. A clear window, in which it stays under 1 just above the plasmon, is looked for only where the plasmon lies under 5 eV.", "At 633 nm, depending on the polarisation, it reflects 62% across c and 67% along c, a contrast of 4 points by the unrounded values.", "The absorption of a small sphere of it in water has no strong, clear peak between 0.5 and 5 eV, but rises to 52 μm² per μm³ by 5 eV. The sphere's plasmon needs ε₁ near −3.5 and a small ε₂.", "From 0.54 eV to 1.84 eV, ε₁ is negative for one polarisation and positive for another, and that is the widest of several such stretches. But to count as hyperbolic it has to be larger in size than ε₂ in both, and no such range is 0.05 eV wide. Within that stretch it comes nearest at 0.83 eV, where ε is −10 + 50i across c and 6.7 + 33i along c.", "The remaining notes are on the crystal's structure and ground state.", "The crystal lies 29 meV per atom above another structure of this formula, one from Alexandria in space group Imma."]}, "run_times": {"this_property": ["r²SCAN single point with independent-particle optics (12 atoms, 363 k-points, 146 bands, k·p interpolation between the k-points): 2.4 min on 4 vCPUs (Intel Xeon)."]}}